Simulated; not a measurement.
{"material": "PtSn on In₂AsP(110)", "family": "metallic compounds on III–V and II–VI semiconductors", "design": {"semiconductor": "In2AsP", "face": "(110)", "contact": "PtSn"}, "name": "PtSn on In₂AsP(110)", "semiconductor": "In2AsP", "semiconductor_face": "(110)", "contact": "PtSn", "contact_structure": "relaxed from COD 1539840", "contact_space_group": "P6_3/mmc", "spin": "none, so any magnetic order is left out", "terminating_element": null, "segregated_element": null, "method": "Periodic cells of alternating semiconductor and contact, each with two interfaces and its own orientation of the contact, which takes the strain. The learned potential PET-MAD chose each cell's endings and arrangement. Our DFT code then relaxed all but the semiconductor's middle in r²SCAN (with that build's own PAW datasets, at 570 eV). That build's own runs of the bulk crystals set its energies and levels against tables of the crystals' lattices, energies of formation and HSE06 band edges. Those tables and the comparison with measurements were made beforehand, with older builds of our DFT code. A barrier joins r²SCAN's Fermi level to the bulk's HSE06 band edges through the electrostatic potential in that middle, with spin–orbit coupling in the valence edge. It and the interface energy are means of the cell's two interfaces. The interface energy is against the bulk semiconductor and the strained contact, whose strain energy is the learned potential's, at the chemical potentials given, which are in the middle of any range that is left free, and against the pure element for any added atoms. That with no reservoir has each cell at the potentials that favour it least, of those that the two crystals allow with the difference between the two mixed elements held as given. A relaxation has settled once its forces are under 0.12 eV/Å and the next step promises under 0.03 eV, or once they are under 0.35 eV/Å and two steps have gained under 0.03 eV.", "check_against_measurements": {"summary": "This method failed its comparison with measurements on such contacts. Against 47 published barriers of cleanly laid contacts on III–V crystals, nearly all pure metals and two on an antimony-covered face, it was 0.30 eV off (root mean square), and 0.19 eV too low on average. The difference between two contacts on one crystal was 0.22 eV off, which is worse than the 0.17 eV of predicting none, though the difference between two semiconductors under one metal did beat that. These compounds, the ordered alloys and interface energies are unchecked. So these values are this method's, and aren't known to be a real contact's.", "properties": {}}, "notes": ["with one cell, the barrier is that of the arrangement found, and another search could give a different one", "arsenic's chemical potential is against its layers as r²SCAN relaxed them, which lie much further apart than in grey arsenic", "every interface is clean and at 0 K; the search lets the outer 3 to 4 Å of each crystal mix, which for a reactive metal can take up most or all of the contact, as that may be only 11 Å thick", "the search is short and can miss the lowest arrangement, and the barriers have no image lowering or band bending", "the k-mesh is shifted to leave out the zone's centre, so states at a band's very edge aren't sampled; a negative barrier means that the Fermi level lies in the band, and its size is rough", "VASP supplied the band edges' small steps from the k-mesh to the true extrema, and the spin–orbit shift", "the two mixed elements' chemical potentials differ as the energies of formation of InAs and InP do, or as nearly as the contact allows", "In₂AsP is an ordered crystal, which stands for the alloy with equal parts"], "caution": "Some of these results are doubtful; see the notes after them.", "electron_barrier_eV": 0.09, "hole_barrier_eV": 0.66, "hse06_band_gap_eV": 0.75, "interface_energy_J_per_m2": 0.73, "interface_energy_with_no_reservoir_J_per_m2": 1.12, "values_are": "means over the cells", "cells_without_a_result": 0, "barrier_standard_error_eV": 0.14, "barrier_standard_error_is": "from the 0.14 eV by which such a contact's cells usually scatter", "chemical_potentials_against_the_elements_eV": {"In": -0.37, "As": -0.39, "P": -0.37, "Pt": -0.67, "Sn": -0.67}, "cells": [{"contact_face": "(0001)", "contact_strains_percent": [4.7, -6.1], "area_angstrom2": 102.0, "formula": "As24In49P24Pt42Sn35", "electron_barrier_eV": 0.09, "hole_barrier_eV": 0.66, "interface_energy_J_per_m2": 0.73, "rough_electron_barriers_at_the_semiconductors_upper_and_lower_faces_from_the_field_in_its_middle_eV": [-0.04, 0.22], "k_mesh": [4, 2, 1], "largest_force_eV_per_angstrom": 0.075, "relaxation_settled": true, "thickest_mixed_layer_angstrom": 0.4, "contact_atoms": 77, "contact_atoms_over_3.6_angstrom_from_the_semiconductors": 50, "structure_from_the_learned_potential": {"lattice_angstrom": [[4.248, 6.001, 0.0], [-12.744, 6.001, 0.0], [-2.345, 2.938, 40.706]], "species": ["Pt", "Pt", "Pt", "Pt", "Pt", "Pt", "Pt", "Sn", "Sn", "Sn", "Sn", "Sn", "Sn", "Sn", "Pt", "Pt", "Pt", "Pt", "Pt", "Pt", "In", "In", "P", "Pt", "In", "In", "P", "In", "P", "As", "As", "In", "In", "As", "In", "As", "In", "In", "In", "P", "In", "P", "P", "In", "P", "As", "As", "As", "As", "In", "In", "In", "In", "In", "P", "In", "P", "In", "P", "In", "P", "As", "As", "As", "As", "In", "In", "In", "In", "In", "P", "In", "P", "In", "P", "In", "P", "As", "As", "As", "As", "In", "In", "In", "In", "In", "P", "In", "P", "In", "P", "In", "P", "As", "In", "As", "In", "As", "In", "In", "As", "In", "In", "In", "P", "P", "P", "P", "In", "As", "P", "In", "As", "As", "In", "In", "In", "As", "Pt", "Pt", "Pt", "Pt", "Pt", "Pt", "Pt", "Sn", "Sn", "Sn", "Sn", "Sn", "Sn", "Sn", "Pt", "Pt", "Pt", "Pt", "Pt", "Pt", "Pt", "Sn", "Sn", "Sn", "Sn", "Sn", "Sn", "Sn", "Pt", "Pt", "Pt", "Pt", "Pt", "Pt", "Pt", "Sn", "Sn", "Sn", "Sn", "Sn", "Sn", "Sn", "Pt", "Pt", "Pt", "Pt", "Pt", "Pt", "Pt", "Sn", "Sn", "Sn", "Sn", "Sn", "Sn", "Sn"], "cartesian_positions_angstrom": [[-11.09, 5.781, -16.24], [2.267, 4.075, -16.223], [-1.408, 2.388, -16.224], [-0.8, 6.586, -16.237], [-7.472, 7.498, -16.217], [-4.49, 4.78, -16.232], [-3.898, 9.213, -16.16], [-3.251, 6.823, -15.078], [-3.79, 2.594, -14.817], [-0.115, 4.442, -14.792], [3.544, 6.142, -14.79], [-6.236, 9.514, -14.745], [-9.605, 7.842, -14.647], [-6.603, 4.899, -14.66], [-11.05, 5.873, -13.509], [-1.473, 2.535, -13.485], [2.174, 4.129, -13.474], [-7.038, 7.206, -13.473], [-1.18, 6.953, -13.401], [-4.074, 8.704, -13.273], [-2.772, 4.839, -12.478], [-8.786, 5.355, -12.146], [-1.98, 8.765, -12.153], [-5.5, 5.127, -12.018], [1.185, 2.057, -11.963], [0.753, 5.853, -11.861], [-5.473, 7.488, -11.803], [-8.682, 11.086, -11.769], [-1.531, 1.538, -11.412], [-4.287, 4.574, -9.79], [-8.485, 4.576, -9.613], [-6.173, 8.784, -9.578], [-2.146, 8.939, -9.573], [0.05, 4.696, -9.531], [-2.055, 3.086, -9.474], [-8.435, 10.174, -9.383], [2.004, 2.908, -9.393], [-4.234, 6.008, -7.502], [4.229, 5.997, -7.46], [-2.142, 7.51, -7.443], [-8.5, 6.043, -7.446], [-2.093, 1.537, -7.423], [-6.344, 7.438, -7.411], [0.014, 6.132, -7.383], [-10.654, 7.423, -7.35], [-8.496, 4.501, -5.309], [-4.248, 4.501, -5.309], [-8.496, 10.502, -5.309], [0.0, 4.501, -5.309], [-6.372, 8.954, -5.309], [-2.124, 8.954, -5.309], [-10.62, 8.954, -5.309], [-2.124, 2.953, -5.309], [-8.496, 6.048, -3.186], [-6.372, 7.501, -3.186], [-4.248, 6.048, -3.186], [-2.124, 7.501, -3.186], [0.0, 0.047, -3.186], [-10.62, 7.501, -3.186], [-0.0, 6.048, -3.186], [-2.124, 1.5, -3.186], [-8.496, 4.501, -1.062], [-4.248, 4.501, -1.062], [-8.496, 10.502, -1.062], [-0.0, 4.501, -1.062], [-6.372, 8.954, -1.062], [-2.124, 8.954, -1.062], [-10.62, 8.954, -1.062], [-2.124, 2.953, -1.062], [-8.496, 6.048, 1.062], [-6.372, 7.501, 1.062], [-4.248, 6.048, 1.062], [-2.124, 7.501, 1.062], [0.0, 0.047, 1.062], [-10.62, 7.501, 1.062], [-0.0, 6.048, 1.062], [-2.124, 1.5, 1.062], [-8.496, 4.501, 3.186], [-4.248, 4.501, 3.186], [-8.496, 10.502, 3.186], [-0.0, 4.501, 3.186], [-6.372, 8.954, 3.186], [-2.124, 8.954, 3.186], [-10.62, 8.954, 3.186], [-2.124, 2.953, 3.186], [-8.496, 6.048, 5.309], [-6.372, 7.501, 5.309], [-4.248, 6.048, 5.309], [-2.124, 7.501, 5.309], [0.0, 0.047, 5.309], [-10.62, 7.501, 5.309], [-0.0, 6.048, 5.309], [-2.124, 1.5, 5.309], [-0.05, 4.378, 7.379], [-6.348, 3.032, 7.378], [-8.493, 10.462, 7.393], [-6.354, 8.996, 7.382], [-4.208, 4.537, 7.433], [-10.619, 8.93, 7.432], [-2.167, 2.845, 7.514], [-8.492, 4.551, 7.518], [-4.146, 6.26, 9.416], [-0.086, 5.88, 9.488], [-12.652, 5.987, 9.491], [-1.975, 7.665, 9.503], [-6.475, 7.542, 9.518], [-2.15, 1.243, 9.59], [-10.645, 7.588, 9.598], [-8.577, 6.039, 9.724], [-3.436, 4.61, 11.366], [-6.468, 8.765, 11.376], [-5.414, 2.717, 11.804], [-7.809, 10.769, 11.851], [-0.937, 4.858, 11.91], [1.721, 2.479, 12.013], [2.177, 6.953, 12.184], [-4.286, 7.665, 12.323], [-8.218, 5.678, 12.36], [-6.896, 7.615, 13.369], [-10.495, 6.045, 13.388], [2.99, 4.475, 13.386], [-0.605, 2.877, 13.414], [-0.216, 6.792, 13.434], [-7.296, 3.653, 13.509], [-3.808, 5.366, 13.62], [-3.074, 2.951, 14.705], [-9.177, 8.121, 14.738], [-5.529, 9.781, 14.776], [-0.006, 0.507, 14.786], [-2.416, 7.313, 14.923], [0.685, 4.721, 14.904], [-6.078, 5.542, 14.982], [-6.864, 7.828, 16.174], [-0.749, 2.726, 16.211], [-10.43, 6.118, 16.204], [2.987, 4.43, 16.21], [-0.074, 7.006, 16.238], [-3.721, 5.253, 16.29], [-3.212, 9.548, 16.281], [1.625, 2.42, 17.555], [-7.468, 10.122, 17.598], [-1.394, 4.995, 17.626], [2.251, 6.703, 17.589], [-4.488, 7.545, 17.61], [-5.062, 3.27, 17.618], [-8.128, 5.836, 17.62], [-0.693, 2.696, 18.969], [2.926, 4.414, 18.967], [-3.744, 5.28, 19.008], [-0.088, 6.99, 18.983], [-6.812, 7.834, 18.947], [-3.148, 9.554, 18.999], [-10.454, 6.132, 18.975], [-0.03, 0.418, 20.361], [-9.146, 8.124, 20.352], [-3.029, 2.99, 20.355], [0.594, 4.71, 20.35], [-6.078, 5.555, 20.365], [-2.426, 7.274, 20.364], [-5.491, 9.844, 20.353], [-0.699, 2.714, 21.725], [2.905, 4.416, 21.729], [-3.722, 5.26, 21.744], [-0.093, 6.995, 21.734], [-6.806, 7.842, 21.689], [-3.147, 9.549, 21.732], [-10.458, 6.118, 21.752], [1.636, 2.422, 23.143], [-7.516, 10.097, 23.097], [-1.387, 5.001, 23.152], [2.242, 6.714, 23.122], [-4.478, 7.55, 23.075], [-5.042, 3.282, 23.12], [-8.138, 5.808, 23.089]]}, "structure_relaxed_in_r2scan": {"lattice_angstrom": [[4.248, 6.001, 0.0], [-12.744, 6.001, 0.0], [-2.341, 2.947, 40.74]], "species": ["Pt", "Pt", "Pt", "Pt", "Pt", "Pt", "Pt", "Sn", "Sn", "Sn", "Sn", "Sn", "Sn", "Sn", "Pt", "Pt", "Pt", "Pt", "Pt", "Pt", "In", "In", "P", "Pt", "In", "In", "P", "In", "P", "As", "As", "In", "In", "As", "In", "As", "In", "In", "In", "P", "In", "P", "P", "In", "P", "As", "As", "As", "As", "In", "In", "In", "In", "In", "P", "In", "P", "In", "P", "In", "P", "As", "As", "As", "As", "In", "In", "In", "In", "In", "P", "In", "P", "In", "P", "In", "P", "As", "As", "As", "As", "In", "In", "In", "In", "In", "P", "In", "P", "In", "P", "In", "P", "As", "In", "As", "In", "As", "In", "In", "As", "In", "In", "In", "P", "P", "P", "P", "In", "As", "P", "In", "As", "As", "In", "In", "In", "As", "Pt", "Pt", "Pt", "Pt", "Pt", "Pt", "Pt", "Sn", "Sn", "Sn", "Sn", "Sn", "Sn", "Sn", "Pt", "Pt", "Pt", "Pt", "Pt", "Pt", "Pt", "Sn", "Sn", "Sn", "Sn", "Sn", "Sn", "Sn", "Pt", "Pt", "Pt", "Pt", "Pt", "Pt", "Pt", "Sn", "Sn", "Sn", "Sn", "Sn", "Sn", "Sn", "Pt", "Pt", "Pt", "Pt", "Pt", "Pt", "Pt", "Sn", "Sn", "Sn", "Sn", "Sn", "Sn", "Sn"], "cartesian_positions_angstrom": [[-11.092, 5.76, -16.252], [2.273, 4.058, -16.249], [-1.428, 2.375, -16.216], [-0.803, 6.586, -16.263], [-7.458, 7.458, -16.237], [-4.5, 4.785, -16.235], [-3.853, 9.228, -16.173], [-3.257, 6.847, -15.092], [-3.802, 2.584, -14.831], [-0.108, 4.427, -14.814], [3.561, 6.131, -14.803], [-6.212, 9.505, -14.785], [-9.605, 7.844, -14.668], [-6.636, 4.978, -14.697], [-11.029, 5.858, -13.523], [-1.495, 2.544, -13.46], [2.184, 4.144, -13.498], [-7.083, 7.262, -13.439], [-1.158, 6.896, -13.435], [-4.148, 8.669, -13.211], [-2.78, 4.83, -12.513], [-8.798, 5.399, -12.13], [-1.997, 8.713, -12.196], [-5.504, 5.097, -12.073], [1.192, 2.034, -11.99], [0.782, 5.84, -11.866], [-5.552, 7.475, -11.761], [-8.683, 11.099, -11.774], [-1.527, 1.538, -11.372], [-4.263, 4.579, -9.817], [-8.473, 4.564, -9.61], [-6.176, 8.783, -9.549], [-2.112, 8.943, -9.602], [0.054, 4.713, -9.525], [-2.033, 3.087, -9.452], [-8.442, 10.158, -9.391], [1.982, 2.88, -9.428], [-4.227, 6.001, -7.512], [4.235, 5.986, -7.475], [-2.147, 7.525, -7.446], [-8.505, 6.046, -7.448], [-2.09, 1.534, -7.404], [-6.338, 7.432, -7.385], [0.007, 6.139, -7.382], [-10.658, 7.429, -7.348], [-8.496, 4.501, -5.309], [-4.248, 4.501, -5.309], [-8.496, 10.502, -5.309], [0.0, 4.501, -5.309], [-6.372, 8.954, -5.309], [-2.124, 8.954, -5.309], [-10.62, 8.954, -5.309], [-2.124, 2.953, -5.309], [-8.496, 6.048, -3.186], [-6.372, 7.501, -3.186], [-4.248, 6.048, -3.186], [-2.124, 7.501, -3.186], [0.0, 0.047, -3.186], [-10.62, 7.501, -3.186], [0.0, 6.048, -3.186], [-2.124, 1.5, -3.186], [-8.496, 4.501, -1.062], [-4.248, 4.501, -1.062], [-8.496, 10.502, -1.062], [0.0, 4.501, -1.062], [-6.372, 8.954, -1.062], [-2.124, 8.954, -1.062], [-10.62, 8.954, -1.062], [-2.124, 2.953, -1.062], [-8.496, 6.048, 1.062], [-6.372, 7.501, 1.062], [-4.248, 6.048, 1.062], [-2.124, 7.501, 1.062], [0.0, 0.047, 1.062], [-10.62, 7.501, 1.062], [0.0, 6.048, 1.062], [-2.124, 1.5, 1.062], [-8.496, 4.501, 3.186], [-4.248, 4.501, 3.186], [-8.496, 10.502, 3.186], [0.0, 4.501, 3.186], [-6.372, 8.954, 3.186], [-2.124, 8.954, 3.186], [-10.62, 8.954, 3.186], [-2.124, 2.953, 3.186], [-8.496, 6.048, 5.309], [-6.372, 7.501, 5.309], [-4.248, 6.048, 5.309], [-2.124, 7.501, 5.309], [0.0, 0.047, 5.309], [-10.62, 7.501, 5.309], [0.0, 6.048, 5.309], [-2.124, 1.5, 5.309], [-0.051, 4.382, 7.368], [-6.345, 3.029, 7.38], [-8.484, 10.471, 7.39], [-6.343, 9.001, 7.376], [-4.206, 4.541, 7.424], [-10.614, 8.941, 7.431], [-2.166, 2.84, 7.526], [-8.487, 4.554, 7.512], [-4.139, 6.263, 9.41], [-0.093, 5.874, 9.487], [-12.64, 5.986, 9.504], [-1.975, 7.67, 9.511], [-6.471, 7.547, 9.504], [-2.148, 1.23, 9.593], [-10.634, 7.592, 9.59], [-8.561, 6.052, 9.71], [-3.45, 4.608, 11.336], [-6.459, 8.79, 11.36], [-5.39, 2.723, 11.821], [-7.809, 10.776, 11.854], [-0.953, 4.823, 11.884], [1.708, 2.468, 12.023], [2.14, 6.937, 12.19], [-4.3, 7.668, 12.328], [-8.195, 5.661, 12.36], [-6.877, 7.591, 13.36], [-10.456, 6.055, 13.388], [2.977, 4.493, 13.356], [-0.62, 2.867, 13.395], [-0.252, 6.764, 13.431], [-7.314, 3.653, 13.51], [-3.816, 5.373, 13.619], [-3.078, 2.945, 14.707], [-9.171, 8.124, 14.741], [-5.539, 9.778, 14.788], [-0.003, 0.51, 14.778], [-2.429, 7.315, 14.947], [0.689, 4.715, 14.904], [-6.088, 5.541, 14.983], [-6.861, 7.845, 16.182], [-0.735, 2.737, 16.195], [-10.425, 6.101, 16.204], [3.024, 4.425, 16.187], [-0.075, 7.012, 16.242], [-3.75, 5.248, 16.295], [-3.205, 9.556, 16.289], [1.638, 2.424, 17.55], [-7.458, 10.131, 17.617], [-1.394, 4.995, 17.612], [2.26, 6.706, 17.573], [-4.486, 7.549, 17.627], [-5.055, 3.27, 17.649], [-8.13, 5.845, 17.616], [-0.692, 2.682, 18.961], [2.921, 4.422, 18.965], [-3.74, 5.287, 19.022], [-0.083, 6.981, 18.99], [-6.817, 7.835, 18.959], [-3.147, 9.566, 19.014], [-10.457, 6.148, 18.99], [-0.053, 0.417, 20.362], [-9.15, 8.14, 20.366], [-3.039, 2.983, 20.345], [0.57, 4.694, 20.352], [-6.074, 5.554, 20.372], [-2.422, 7.266, 20.35], [-5.495, 9.846, 20.364], [-0.723, 2.711, 21.726], [2.887, 4.432, 21.738], [-3.7, 5.248, 21.762], [-0.092, 6.993, 21.739], [-6.789, 7.834, 21.709], [-3.129, 9.522, 21.743], [-10.467, 6.138, 21.755], [1.623, 2.428, 23.148], [-7.505, 10.109, 23.092], [-1.382, 4.992, 23.194], [2.25, 6.715, 23.15], [-4.47, 7.538, 23.092], [-5.025, 3.279, 23.146], [-8.126, 5.803, 23.077]]}}], "notes_on_the_results": {"notes": ["at electron barriers under 0.10 eV the Fermi level is inside r²SCAN's own conduction band, whose electrons may hold the barrier up", "the search could add or remove atoms at the chemical potentials given, as if from a reservoir, and the interface energy includes what that gained; had the two crystals been their only source, with pure elements left over or the alloy's proportions shifted, the same cells would give 1.12 J/m², or less if those elements reacted in turn"]}, "run_times": ["structure search with the learned potential PET-MAD (174 atoms): 661 s on 16 vCPUs (Intel Xeon).", "r²SCAN relaxation of a contact's cell in our DFT code (174 atoms): 159 s on 32 vCPUs (AMD EPYC).", "r²SCAN single point of a contact's cell in our DFT code (174 atoms): 163 s on 60 vCPUs (AMD EPYC).", "r²SCAN single point of the bulk semiconductor in our DFT code (4 atoms): 8 s on 16 vCPUs (Intel Xeon).", "r²SCAN single points of the bulk references in our DFT code, 5 runs (1 to 4 atoms): 6 to 38 s each on 8 vCPUs (AMD EPYC, Intel Xeon).", "r²SCAN single points of the bulk references in our DFT code, 2 runs (1 to 2 atoms): 4 to 7 s each on 16 vCPUs (AMD EPYC)."]}